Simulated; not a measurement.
{"reaction": "Mo(CO)5(N2) → Mo(CO)4(N2) + CO", "what": "Loss of CO from pentacarbonyl(dinitrogen)molybdenum as a neutral molecule, in the gas", "ligands": {"CO": "carbonyl", "N2": "dinitrogen"}, "about": "Each species is calculated as one uncharged molecule in vacuum, in its lowest form found, whatever its form in a real solid, liquid or vapour. Molecules are chosen to fill series, and some have never been made.", "series": ["Loss of CO from M(CO)5(N2) as a neutral molecule, in the gas", "Loss of CO from Mo(CO)5Z (Z neutral) as a neutral molecule, in the gas"], "method": {"program": "The DFT code, in Gaussian basis sets, with all electrons and scalar relativity (X2C).", "structures": "Shapes, conformers and spins were searched with the learned potential OrbMol-v2. The lowest few of each spin were then relaxed in PBE0-D3(BJ), which also gave the harmonic vibrations. That used x2c-TZVPPall on C and H, and the energies' basis on other atoms.", "energies": "Single points on those structures, each with a search for lower electronic states, in x2c-TZVPPall (quadruple zeta from K on) with added diffuse functions, and with no counterpoise correction. Open shells are unrestricted, and so is a singlet where that lowers it. Each species has the spin that is lowest in ωB97M-V, which is the main method. ωB97M(2) is a double hybrid. Its second-order term can fail badly for a partly filled d shell, above all in the first row.", "CCSD(T)": "On restricted Hartree–Fock orbitals, in x2c-TZVPPall, plus MP2's change on going to x2c-QZVPPall with added diffuse functions. Hf to Hg instead have cc-pwCVTZ-PP and cc-pwCVQZ-PP, with core potentials. The valence is correlated, with any shells just under it, and the rest is frozen. It isn't extrapolated to a complete basis.", "thermal_terms": "An ideal gas at 1 bar, of rigid rotors with PBE0-D3(BJ)'s unscaled harmonic vibrations. The entropy of modes under about 100 cm⁻¹ is damped by Grimme's formula. Only one conformer counts, so entropies and free energies of floppy molecules are rough. All the methods share these terms, and the spin–orbit shift.", "charges_and_bond_orders": "Intrinsic charges and spin populations come from the DFT code's own form of intrinsic atomic orbitals, and bond orders are Wiberg–Mayer indices in similar orbitals.", "spin_orbit_coupling": "Its shift is that of self-consistent two-component PBE0, in a triple-zeta basis with spin–orbit core potentials on heavy atoms. A light degenerate radical has its first-order lowering instead, and a free F, Cl or Br atom has its hydride's shift plus that lowering (an atom's from the DFT code's built-in PBE atom)."}, "check_against_measurements": "On 25 measured binding enthalpies of neutral ligands (mostly CO on transition metals, and amines and ethers on group 13), ωB97M-V is off by a mean of 13 kJ/mol (12%), and misses the marks that were set beforehand. Its changes between like molecules are 52% off, and 23 of the 27 clear ones have the right sign. The other methods' mean errors are PBE0-D3(BJ) 14% (a miss), r²SCAN-D4 17% (a miss), ωB97M(2) 27% (a miss), CCSD(T) 9.9% on 18. CCSD(T)'s leaves out 2 cases with a free Cu atom or opposed spins, withheld by a rule made after this check showed that such values can be far off.", "check_of_the_search": "Of 139 random reactions that were searched again, with 2.5 times the effort and other random starts, 0 of 263 species and 2 of 32 saddles came out over 4 kJ/mol lower. The largest fall in a barrier was 41 kJ/mol (13%). The reaction enthalpies moved by a mean of 0.1 kJ/mol (0.04%). That leaves out 1 whose repeat hadn't ended.", "products_less_reactants": {"enthalpy_at_298_K_kJ_per_mol": {"ωB97M-V": 149.9, "PBE0-D3(BJ)": 165.3, "r²SCAN-D4": 166.0, "ωB97M(2)": 161.9, "CCSD(T)": 154.4}, "agreement": "The 5 values agree on its sign. They span 16 kJ/mol, or 11% of ωB97M-V's.", "its_parts_kJ_per_mol": {"ωB97M-V electronic energy": 156.1, "spin–orbit shift": -0.1, "PBE0-D3(BJ) zero-point energy": -8.2, "heating to 298 K": 2.1}, "PBE0-D3(BJ)_entropy_at_298_K_J_per_mol_K": 164, "ωB97M-V_Gibbs_energy_at_1_bar_kJ_per_mol": {"298 K": 101, "500 K": 67, "700 K": 32}, "D3(BJ)_dispersion's_part_of_PBE0's_value_kJ_per_mol": 10.1}, "the_broken_bond_in_PBE0-D3(BJ)": {"ligand": "CO", "distances_Å": {"Mo–C": 2.049}, "bond_order": 0.8, "relaxed_force_constant_N_per_m": 201, "ligand's_intrinsic_charge_e": -0.04, "ligand's_Bader_charge_e": -0.23, "electronic_energy_to_part_the_unrelaxed_fragments_kJ_per_mol": 188, "their_relaxation_afterwards_kJ_per_mol": {"the rest": -16, "the ligand": -1}}, "ceilings_on_the_rate": {"method": "A rough ceiling, as no path was searched: the equilibrium constant, times the rate at which the two products would rejoin if every collision of hard spheres 5 Å across did so, and at most kT/h. A barrier to rejoining, a change of spin or the need to line up makes the real rate lower, perhaps by powers of ten. It's the forward rate alone, in the high-pressure limit, so a small molecule at a reactor's pressure can be far slower, and a surface far faster. The rates aren't checked against measurements, and an error of 10 kJ/mol changes one 8-fold at 300 °C. The methods share their entropies, whose error can be tenfold too, and isn't in the spread.", "200 °C": {"log10_of_the_rate_per_s": {"ωB97M-V": 2.0, "PBE0-D3(BJ)": 0.3, "r²SCAN-D4": 0.3, "ωB97M(2)": 0.7, "CCSD(T)": 1.5}, "spread_across_methods_in_powers_of_ten": 1.8, "in_ωB97M-V": {"set_by": "the products' parting", "ΔH_kJ_per_mol": 149, "log10_of_the_prefactor_of_exp(−ΔH/RT)_per_s": 18.4}}, "300 °C": {"log10_of_the_rate_per_s": {"ωB97M-V": 4.9, "PBE0-D3(BJ)": 3.5, "r²SCAN-D4": 3.4, "ωB97M(2)": 3.8, "CCSD(T)": 4.5}, "spread_across_methods_in_powers_of_ten": 1.5, "in_ωB97M-V": {"set_by": "the products' parting", "ΔH_kJ_per_mol": 148, "log10_of_the_prefactor_of_exp(−ΔH/RT)_per_s": 18.4}}, "400 °C": {"log10_of_the_rate_per_s": {"ωB97M-V": 6.9, "PBE0-D3(BJ)": 5.7, "r²SCAN-D4": 5.7, "ωB97M(2)": 6.0, "CCSD(T)": 6.6}, "spread_across_methods_in_powers_of_ten": 1.2, "in_ωB97M-V": {"set_by": "the products' parting", "ΔH_kJ_per_mol": 147, "log10_of_the_prefactor_of_exp(−ΔH/RT)_per_s": 18.3}}}, "species": [{"species": "Mo(CO)5(N2)", "name": "pentacarbonyl(dinitrogen)molybdenum", "formula": "C5MoN2O5", "spin": "singlet", "spins_tried": ["singlet", "triplet", "quintet"], "starts_relaxed": {"by the learned potential": 28, "by DFT, until clearly higher": 3}, "in_PBE0-D3(BJ)": {"bonds_to_the_centre": [{"ligand": "CO", "count": 1, "distances_Å": {"Mo–C": 1.993}, "bond_order": 0.96, "relaxed_force_constant_N_per_m": 255, "ligand's_intrinsic_charge_e": -0.05}, {"ligand": "CO", "count": 4, "distances_Å": {"Mo–C": 2.049}, "bond_order": 0.8, "relaxed_force_constant_N_per_m": 201, "ligand's_intrinsic_charge_e": -0.04}, {"ligand": "N2", "count": 1, "distances_Å": {"Mo–N": 2.138}, "bond_order": 0.44, "relaxed_force_constant_N_per_m": 125, "ligand's_intrinsic_charge_e": 0.01}], "angles_degrees": {"C–Mo–C": [89, 90, 177], "C–Mo–N": [91, 180]}, "centre's_charge_e": {"intrinsic": 0.22, "Bader": 1.34}, "dipole_moment_D": 1.5, "highest_filled_level_eV": -7.02, "orbital_gap_eV": 4.97, "zero_point_energy_kJ_per_mol": 130.8, "entropy_at_298_K_J_per_mol_K": 489, "strongest_harmonic_infrared_bands_[cm⁻¹,km/mol]": [[390, 118], [621, 172], [2086, 5334], [2190, 207], [2372, 258]], "atoms_Å": "Mo 0.000 0.000 0.000; C 0.146 1.171 -1.607; O 0.230 1.841 -2.527; C -1.589 -0.940 -0.889; O -2.466 -1.435 -1.416; C -1.276 1.374 0.826; O -1.980 2.161 1.248; C 1.283 -1.318 -0.902; O 1.997 -2.023 -1.437; C 1.596 0.996 0.812; O 2.483 1.573 1.226; N -0.157 -1.256 1.723; N -0.237 -1.900 2.608"}}, {"species": "Mo(CO)4(N2)", "name": "tetracarbonyl(dinitrogen)molybdenum", "formula": "C4MoN2O4", "spin": "singlet", "spins_tried": ["singlet", "triplet", "quintet"], "starts_relaxed": {"by the learned potential": 42, "by DFT, until clearly higher": 5}, "in_PBE0-D3(BJ)": {"bonds_to_the_centre": [{"ligand": "CO", "count": 1, "distances_Å": {"Mo–C": 1.985}, "bond_order": 1.0, "relaxed_force_constant_N_per_m": 253, "ligand's_intrinsic_charge_e": -0.07}, {"ligand": "CO", "count": 2, "distances_Å": {"Mo–C": 2.042}, "bond_order": 0.83, "relaxed_force_constant_N_per_m": 198, "ligand's_intrinsic_charge_e": -0.06}, {"ligand": "CO", "count": 1, "distances_Å": {"Mo–C": 1.918}, "bond_order": 1.28, "relaxed_force_constant_N_per_m": 335, "ligand's_intrinsic_charge_e": -0.05}, {"ligand": "N2", "count": 1, "distances_Å": {"Mo–N": 2.128}, "bond_order": 0.45, "relaxed_force_constant_N_per_m": 123, "ligand's_intrinsic_charge_e": 0.0}], "angles_degrees": {"C–Mo–C": [88, 174], "C–Mo–N": [92, 94, 178]}, "centre's_charge_e": {"intrinsic": 0.25, "Bader": 1.27}, "dipole_moment_D": 3.31, "highest_filled_level_eV": -6.79, "orbital_gap_eV": 3.71, "zero_point_energy_kJ_per_mol": 109.2, "entropy_at_298_K_J_per_mol_K": 455, "strongest_harmonic_infrared_bands_[cm⁻¹,km/mol]": [[388, 69], [2032, 1085], [2072, 3234], [2160, 330], [2354, 308]], "atoms_Å": "Mo 0.000 0.000 0.000; C -1.539 -1.045 -0.693; O -2.427 -1.626 -1.117; C -1.341 1.164 1.009; O -2.132 1.833 1.482; C 1.211 -1.134 -1.191; O 1.829 -1.735 -1.935; C -0.220 1.185 -1.492; O -0.356 1.891 -2.388; N 1.656 1.067 0.805; N 2.510 1.619 1.219"}}, {"species": "CO", "name": "carbon monoxide", "formula": "CO", "smiles": "[C-]#[O+]", "spin": "singlet"}], "run_times": ["search over shapes, conformers and spins, with the learned potential OrbMol-v2, 3 runs (2 to 13 atoms): 11 to 107 s each on 4 vCPUs (AMD EPYC, Intel Xeon).", "PBE0-D3(BJ) relaxations and vibrations, in the DFT code, 2 runs (11 to 13 atoms): 744 to 941 s each on 8 vCPUs (AMD EPYC).", "single points in four functionals, with PBE0's charges and bond orders, in the DFT code, 2 runs (11 to 13 atoms): 182 to 214 s each on 8 vCPUs (AMD EPYC).", "PBE0-D3(BJ) relaxations and vibrations, in the DFT code (2 atoms): 6 s on 4 vCPUs (AMD EPYC).", "single points in four functionals, with PBE0's charges and bond orders, in the DFT code (2 atoms): 9 s on 4 vCPUs (AMD EPYC).", "PBE0 single points without and with spin–orbit coupling, in the DFT code (13 atoms): 22 s on 8 vCPUs (AMD EPYC).", "CCSD(T) in a triple-zeta basis, and MP2 in a quadruple-zeta one, in the DFT code, 2 runs (11 to 13 atoms): 362 to 737 s each on 16 vCPUs (AMD EPYC).", "PBE0 single points without and with spin–orbit coupling, in the DFT code, 2 runs (2 to 11 atoms): 3 to 13 s each on 4 vCPUs (AMD EPYC).", "CCSD(T) in a triple-zeta basis, and MP2 in a quadruple-zeta one, in the DFT code (2 atoms): 3 s on 4 vCPUs (AMD EPYC).", "PBE0-D3(BJ) single points of the two unrelaxed fragments, in the DFT code (11 atoms): 30 s on 4 vCPUs (AMD EPYC)."]}